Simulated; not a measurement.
{"formula": "CuMg2GaS4", "space_group": "I-42m", "property": "point defect", "of": {"defect": "F on S's site"}, "method": {"name": "r²SCAN supercell at one k-point, searched from several starting structures in PBEsol, corrected for its size, and set against HSE06's band edges", "program": "VASP 6.6.1, with our DFT code for the band edges and the permittivity, and pydefect 0.10.1 for the correction", "known_error": "Twenty donors' levels were 0.15 eV from measured ones on average, but the seven deeper than 0.1 eV were 0.4 off and the worst 1.4; formation energies were 0.5 eV off for Schottky and Frenkel pairs, nearly all in halides, and a like calculation of neutral oxygen vacancies was 0.8 eV off."}, "notes": ["Charges from +1 to −3 were calculated, in a supercell of 48 atoms whose images lie 10.3 Å apart. There, at one mean-value k-point, away from Γ, VASP relaxed 20 defect structures with PBEsol, and then, with r²SCAN, the best at each charge that the defect held. A relaxation stops, often at its first step in the second functional, once it is predicted to gain under 4 meV more in the first or 8 meV in the second, and that gain is counted. One that runs out of steps may have up to 50 meV left. The size correction (after Kumagai and Oba) uses a static permittivity of 7.5 to 7.7 by axis.", "F₂ is taken as no richer than at 1000 K and 1 bar, and all else is at 0 K.", "The remaining notes are on the crystal's structure and ground state.", "r²SCAN puts Cu's and Ag's filled d levels too high, so such a compound's gap is typically 0.6 to 1.1 eV too narrow, and can close."], "caution": "Some of these results are doubtful; see the notes after them.", "structure": {"cell": {"a": 5.494, "c": 10.919}, "sites": [["Cu", "2a", 0, 0, 0], ["Mg", "4d", 0, 0.5, 0.25], ["Ga", "2b", 0, 0, 0.5], ["S", "8i", 0.2464, 0.2464, 0.384]], "relaxed_in": "r²SCAN", "starting_structure": "a calculated one, made by putting other elements into a structure from the Materials Project or the Crystallography Open Database and relaxing it with the learned potential PET-OMat"}, "values": {"host_band_gap_eV": 2.96, "stable_charges": [1, 0, -1], "transition_levels": [{"charges": "+1/0", "above_valence_band_eV": 1.83, "below_conduction_band_eV": 1.13}, {"charges": "0/-1", "above_valence_band_eV": 2.01, "below_conduction_band_eV": 0.94}], "formation_energy_with_fermi_level_at_valence_band_top_eV": {"+1": 0.11, "0": 1.94, "-1": 3.95, "-2": 7.48, "-3": 10.08}, "formation_energy_with_fermi_level_in_mid_gap_eV": 1.59, "growth_for_these_energies": {"favours_the_defect": "most", "chemical_potentials_from_elements_at_0_K_eV": {"F": -4.7, "S": -1.25}, "in_equilibrium_with": ["the phases into which the crystal would decompose, in its place", "solid MgS from the Materials Project", "solid CuGaS₂ from the Materials Project", "solid Cu₃Ga from the Materials Project", "solid MgF₂ from the Materials Project", "solid GaS from the Materials Project"]}, "unpaired_electrons": {"+1": 0, "0": 1, "-1": 0}, "capture_of_a_carrier": {"charge_before": 0, "captures": "hole", "zero_phonon_line_eV": 1.83, "relaxation_energy_eV": 0.81, "mean_phonon_energy_meV": 24, "huang_rhys_factor": 33.9, "classical_barrier_to_nonradiative_capture_eV": 0.31, "emission_peak_if_radiative_eV": 1.01, "emission_width_at_300_K_eV": 0.5}}, "ground_state": {"method": "r²SCAN", "program": "our DFT code", "energy_above_hull_meV_per_atom": 38, "magnetic_order": "none"}, "notes_on_the_results": {"notes": ["Aligned by the mean electrostatic potential, HSE06's valence-band top lies 0.77 eV below r²SCAN's, and its conduction-band bottom 0.13 eV above r²SCAN's, whose gap is 2.06 eV with the supercell's settings. Unless it is said below, a deep level stays put while those edges move, so its depth changes by that edge's shift.", "At a charge of +1, it has 2 Mg at 1.91 Å, where S had 1 Ga at 2.30 Å, 1 Cu at 2.34 Å and 2 Mg at 2.43 Å (of which 1 Cu is now 3.53 Å away and 1 Ga is now 3.25 Å away), and lies 0.8 Å off the site. At a charge of 0, with one unpaired electron and 48% of the atoms' spin on one Ga, it has 2 Mg at 1.89 Å, where S had 1 Ga at 2.30 Å, 1 Cu at 2.34 Å and 2 Mg at 2.43 Å (of which 1 Cu is now 3.51 Å away and 1 Ga is now 2.94 Å away), and lies 0.9 Å off the site. At a charge of −1, it has 2 Mg at 1.87 to 1.91 Å, where S had 1 Ga at 2.30 Å, 1 Cu at 2.34 Å and 2 Mg at 2.43 Å (of which 1 Cu is now 3.00 Å away and 1 Ga is now 3.05 Å away), and lies 1.1 Å off the site.", "At a charge of −3 it or the atoms near it can rearrange, but the best such structure that was found misses being stable by 0.21 eV where it comes nearest: it has 2 Mg at 1.90 Å, where S had 1 Ga at 2.30 Å, 1 Cu at 2.34 Å and 2 Mg at 2.43 Å (of which 1 Cu is now 3.40 Å away and 1 Ga is now 2.90 Å away), and lies 1.5 Å off the site, and one S atom has moved 1.9 Å towards the defect's site.", "These energies put the crystal 38 meV per atom above its competing phases of other formulas, so it is taken as level with them, which narrows the chemical potentials' range or fixes them.", "At a charge of 0 the defect can capture a hole from the valence-band top, which frees 1.83 eV. The atoms then move, by 5.6 amu^½ Å in mass-weighted distance, and give 0.81 eV to phonons, so the emission peaks at 1.01 eV. Of that relaxation, 0.09 eV is the correction for the cell's size, mostly for the ions' polarisation beyond it. The motion and its forces are only those within the cell. By the forces that set off that motion, the phonons' mean energy is 24 meV, and so the Huang–Rhys factor is 34. That makes the band 0.33 eV wide at half its height in the cold, and 0.50 eV at 300 K. The two states' parabolas cross 0.31 eV up, which is the classical barrier to capture without light. Any error in HSE06's gap passes into these energies. Stiff modes rule the phonons' mean energy, so the Huang–Rhys factor is a lower bound. In our tests in GaN, this method's emission peaks were 0.15 to 0.9 eV too low.", "The size correction reaches 1.9 eV, so the energy at a charge of −3 is less sure. The charge 0 is stable by only 0.09 eV, which is within this method's error, so it may not be stable at all. Only the nearest neighbours are listed, so longer bonds may be left out. HSE06 often makes so wide a gap too narrow, by a few tenths of an eV or, in the widest, by over 2 eV, so levels may lie further from one edge or both than is given, and one just inside the true gap may be missed. The edges' error also passes into the formation energies of charged states, and of those with a shallow or localised carrier."]}, "run_times": {"this_property": ["Our DFT code, r²SCAN single point (8 atoms, 75 k-points): 9 s on 4 vCPUs (Intel Xeon Platinum 8124M).", "Our DFT code, HSE06 single point with band energies (8 atoms, 75 k-points, bands at 2 k-points): 36 s on 16 vCPUs (AMD EPYC).", "Our DFT code, r²SCAN single point with band energies (8 atoms, 147 k-points, bands at 4 k-points): 6 s on 4 vCPUs (Intel Xeon 6975P-C).", "Our DFT code, r²SCAN DFPT Γ-point phonons, permittivity and Born charges with their ground state (8 atoms, 5×5×5 k-mesh, further k-points of its own for the field's response): 28 s on 16 vCPUs (AMD EPYC).", "pydefect, finite-size charge corrections, 22 runs: 2 to 3 s each on 4 vCPUs (AMD EPYC), summing to 59 s.", "Its runs, timed or not, include those on the perfect crystal, and any on an element, but not those behind its hull of competing phases."]}}